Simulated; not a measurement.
{"formula": "CoMn2SiO4", "space_group": "Cm", "property": "magnetic ordering temperature, exchange couplings and magnons", "method": {"name": "r²SCAN+U (U = 2.3 eV on Co and 1.7 eV on Mn) fit to collinear orders' energies, with a classical Monte Carlo", "program": "The DFT code and UppASD 6.0.2", "known_error": "On oxides and fluorides with a U it was mostly too low, and came within a quarter of the measured ordering temperature for 7 of 9 in our first test but only 1 of 11 in a second, where it gave 0.1 to 2 times the measured one, and it was far too high for a ferromagnetic iodide."}, "notes": ["These values belong to the calculated collinear order, which may well not be the real one, and another order would have others.", "The couplings are from the energies of collinear orders, with the relaxed crystal held. 22 runs were made, in cells of up to 32 atoms. The k-meshes have 48 to 100 points.", "The Curie–Weiss temperature is much rougher than an ordering temperature, and can have the wrong sign where couplings compete.", "A coupling's neighbours are the number of such pairs that an atom of its first site has, on average.", "With a U the couplings and magnons may still be too strong. Classical spins order too low, which can hide that in the temperature.", "The remaining notes are on the crystal's structure and ground state.", "In our tests on oxides, the gap in r²SCAN with a U missed measured ones by 0.5 eV on average, and was about as often too wide as too narrow.", "r²SCAN+U can choose the wrong magnetic order, or give one to a crystal that really has none.", "With a U, an order of the d orbitals can distort a crystal far more than it really does."], "caution": "Some of these results are doubtful; see the notes after them.", "structure": {"cell": {"a": 7.141, "b": 6.861, "c": 5.102, "beta": 128.57}, "sites": [["Co", "2a", 0, 0, 0], ["Mn", "4b", 0.0754, 0.2159, 0.6561], ["Si", "2a", 0.5806, 0, 0.1504], ["O", "2a", 0.5943, 0, 0.4814], ["O", "2a", 0.8579, 0, 0.2771], ["O", "4b", 0.4464, 0.1927, 0.9133]], "relaxed_in": "r²SCAN+U (U = 2.3 eV on Co and 1.7 eV on Mn)", "starting_structure": "a calculated one from the Alexandria database"}, "values": {"neel_temperature_K": 91, "mean_field_temperature_K": 488, "curie_weiss_temperature_K": 322, "model_keeps_the_order": null, "magnon_bandwidth_meV": null, "mean_spins_with_what_they_induce_μB": {"Co": 1.6, "Mn": 4.7}, "chief_couplings": [{"pair": "Co–Mn", "distance_Å": 2.6, "neighbours": 2, "spins": "parallel", "J_meV": 47.9}, {"pair": "Mn–Mn", "distance_Å": 2.96, "neighbours": 1, "spins": "parallel", "J_meV": 65.1}, {"pair": "Mn–Mn", "distance_Å": 3.6, "neighbours": 2, "spins": "opposed", "J_meV": -6.8}, {"pair": "Mn–Mn", "distance_Å": 4.95, "neighbours": 2, "spins": "opposed", "J_meV": -3.0}, {"pair": "Mn–Mn", "distance_Å": 5.1, "neighbours": 2, "spins": "opposed", "J_meV": 5.4}, {"pair": "Co–Co", "distance_Å": 5.1, "neighbours": 2, "spins": "opposed", "J_meV": -12.3}]}, "ground_state": {"method": "r²SCAN+U", "program": "dft", "energy_above_hull_meV_per_atom": 372, "magnetic_order": "antiferromagnetic"}, "notes_on_the_results": {"notes": ["They are fitted to E = −Σ J e·e over pairs of unit vectors, so a positive J favours parallel spins. There are 16 couplings, out to 5.3 Å, which take in those of longer bonds. Of the couplings, 10 are too small to tell from none, and taken as none. The fit misses the energies by 3.7 meV per spin, where those energies span 93 meV per spin. With only 7 of the couplings it misses by 5.5, so the others may be standing in for something else, and the results are rough.", "All of one atom's couplings add up to: Co +120, Mn +122 meV. In such a sum each counts as positive where it favours this order. In the model, parallel spins lie 14 meV per spin above this order, with the structure held.", "Cooled in UppASD, the model ends in a spiral or canted state, 0.49 meV per spin below this order. That gain is 0.8% of the cooled state's energy. In that state the Mn–Mn pairs at 5.10 Å that are opposed in this order have a mean cosine of −0.03, and the Co–Co pairs at 5.10 Å that are opposed in this order have a mean cosine of −0.47. The gain is under twice what the fit misses its own energies by, so it doesn't show which state is really lower.", "In a classical Monte Carlo (UppASD) the cooled state orders at 91 K, against 488 K in mean field. That state isn't the collinear order that was calculated, but is nearly level with it and has no net moment either, so its temperatures are taken for the crystal's.", "With the same couplings, quantum spins that all had one S would have mean-field and Curie–Weiss temperatures (S + 1)/S times as large as these classical ones. But the model's moments differ in size, and if the real spins do too, no such factor holds.", "The remaining notes are on the crystal's structure and ground state.", "The crystal's relaxation began in space group Fmm2 with 8 atoms in the primitive cell, and didn't keep that symmetry.", "The lowest calculated mixture of competing phases rests on the fitted energy of Co, with which that metal's compounds are usually off by 0.1 eV for each of its atoms, and seldom by over 0.3. Alloys and other metal-rich compounds of Co are left out in r²SCAN+U, and one of them might lower the mixture.", "The pattern of the opposed spins is in doubt, since the order that was lowest in rougher runs seems to lack a change of structure by which the ground state gained.", "Against the structure on which the magnetic orders were first compared, the lowest one's relaxation strains the crystal by up to 5.1% and shifts atoms by up to 0.46 Å."]}, "run_times": {"this_property": ["r²SCAN+U single point, 22 runs (spin-polarised): from 10 s (16 atoms, 100 k-points) to 1.7 min (32 atoms, 54 k-points) on 16 vCPUs (AMD EPYC), summing to 15 min.", "UppASD, classical Heisenberg Monte Carlo temperature scan with the model's ground state (6 spins and 20 couplings per cell, supercells of some thousands of spins): 28 s on 16 vCPUs (AMD EPYC).", "Together these used 4.1 vCPU-hours."]}}